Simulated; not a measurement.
{"series": "Adatoms on monolayer 1T-PtSe₂", "what_changes": "the adatom", "about": "These values are gathered from the members' own records, and the series may have further members that aren't given here. A pair of members is compared in the methods that have both. The methods disagree on it if two put it in opposite orders, each by more than any stated margin, and it's otherwise too close to tell if one is within that margin. Signs are counted likewise. A percentage is null where the mean size is within the margin. Agreement between methods doesn't show that they're right.", "quantities": [{"quantity": "barrier for hopping, in the easiest direction, in eV", "methods_and_checks": ["Plane-wave PAW in the DFT code. Sites and paths were searched on a learned potential that was corrected to each member's first method, and were converged in every semilocal one, while any hybrid's values are single points. A barrier for hopping is the highest saddle on the lowest route that was found from the adatom's lowest site to a copy of it, less that site's energy. On flat faces, mostly of metals, r²SCAN+rVV10's barriers have a median error of 26% against 87 measurements, which misses our mark of 20%. Only 9 of them weren't on metals."], "members": [{"member": "H", "r²SCAN+rVV10": 0.549, "rev-vdW-DF2": 0.514, "PBEsol": 0.589, "HSE06": 0.58}, {"member": "O", "r²SCAN+rVV10": 1.283, "rev-vdW-DF2": 1.112, "PBEsol": 1.17, "HSE06": 1.364}, {"member": "F", "note": "Its own record lists a doubt.", "r²SCAN+rVV10": 0.379, "rev-vdW-DF2": 0.229, "PBEsol": 0.242, "HSE06": 0.612}, {"member": "Na", "note": "Its own record lists a doubt.", "r²SCAN+rVV10": 0.112, "rev-vdW-DF2": 0.093, "PBEsol": 0.098, "HSE06": 0.098}, {"member": "Mg", "note": "Its own record lists a doubt.", "r²SCAN+rVV10": 0.292, "rev-vdW-DF2": 0.211, "PBEsol": 0.263, "HSE06": 0.218}, {"member": "Al", "note": "Its own record lists a doubt.", "r²SCAN+rVV10": 0.325, "rev-vdW-DF2": 0.297, "PBEsol": 0.363, "HSE06": 0.226}, {"member": "S", "PBEsol": 0.689}, {"member": "Cl", "note": "Its own record lists a doubt.", "r²SCAN+rVV10": 0.287, "rev-vdW-DF2": 0.175, "PBEsol": 0.184, "HSE06": 0.441}, {"member": "Cr", "note": "Its own record lists a doubt.", "r²SCAN+rVV10": 0.214, "HSE06": 0.048}, {"member": "Fe", "note": "Its own record lists a doubt.", "r²SCAN+rVV10": 0.444, "rev-vdW-DF2": 0.538, "PBEsol": 0.638, "HSE06": 0.327}, {"member": "Ni", "note": "Its own record lists a doubt.", "r²SCAN+rVV10": 0.423, "rev-vdW-DF2": 0.357, "PBEsol": 0.494, "HSE06": 0.111}, {"member": "Cu", "note": "Its own record lists a doubt.", "r²SCAN+rVV10": 0.191, "rev-vdW-DF2": 0.131, "PBEsol": 0.159, "HSE06": 0.137}, {"member": "Zn", "note": "Its own record lists a doubt.", "r²SCAN+rVV10": 0.109, "rev-vdW-DF2": 0.026, "PBEsol": 0.142}, {"member": "Ga", "note": "Its own record lists a doubt.", "r²SCAN+rVV10": 0.234, "rev-vdW-DF2": 0.201, "PBEsol": 0.286, "HSE06": 0.156}, {"member": "Ge", "note": "Its own record lists a doubt.", "r²SCAN+rVV10": 0.699, "rev-vdW-DF2": 0.675, "PBEsol": 0.745, "HSE06": 0.875}, {"member": "Ru", "note": "Its own record lists a doubt.", "r²SCAN+rVV10": 0.808, "rev-vdW-DF2": 0.895, "PBEsol": 0.925, "HSE06": 0.756}, {"member": "Rh", "note": "Its own record lists a doubt.", "r²SCAN+rVV10": 0.549, "rev-vdW-DF2": 0.601, "PBEsol": 0.56, "HSE06": 0.397}, {"member": "Pd", "r²SCAN+rVV10": 0.194, "rev-vdW-DF2": 0.188, "PBEsol": 0.255, "HSE06": 0.141}, {"member": "In", "note": "Its own record lists a doubt.", "r²SCAN+rVV10": 0.163, "rev-vdW-DF2": 0.13, "PBEsol": 0.183, "HSE06": 0.118}, {"member": "Sn", "note": "Its own record lists a doubt.", "r²SCAN+rVV10": 0.089, "rev-vdW-DF2": 0.161, "PBEsol": 0.202}, {"member": "Sb", "note": "Its own record lists a doubt.", "r²SCAN+rVV10": 0.747, "rev-vdW-DF2": 0.603, "PBEsol": 0.64, "HSE06": 0.899}, {"member": "Pt", "r²SCAN+rVV10": 0.091, "rev-vdW-DF2": 0.086, "PBEsol": 0.159, "HSE06": 0.094}, {"member": "Au", "note": "Its own record lists a doubt.", "r²SCAN+rVV10": 0.222, "rev-vdW-DF2": 0.177, "PBEsol": 0.176, "HSE06": 0.199}, {"member": "Pb", "note": "Its own record lists a doubt.", "r²SCAN+rVV10": 0.056, "rev-vdW-DF2": 0.127, "PBEsol": 0.154}, {"member": "Bi", "note": "Its own record lists a doubt.", "r²SCAN+rVV10": 0.19, "rev-vdW-DF2": 0.12, "PBEsol": 0.14, "HSE06": 0.155}]}, {"quantity": "adsorption energy, in eV", "methods_and_checks": ["Plane-wave PAW in the DFT code. Sites and paths were searched on a learned potential that was corrected to each member's first method, and were converged in every semilocal one, while any hybrid's values are single points. An adsorption energy is from the clean slab and the free atom, and is negative where the atom binds. Against 26 measured adsorption energies of metal atoms, nearly all on metals, r²SCAN+rVV10's median error is 26% (0.53 eV; always guessing the measured median gives 15%), and it binds too strongly in 21. That misses our mark of 10%."], "members": [{"member": "H", "r²SCAN+rVV10": -1.347, "rev-vdW-DF2": -1.441, "PBEsol": -1.442, "HSE06+D3(BJ)": -1.29}, {"member": "B", "note": "Its own record lists a doubt, and the adatom is only metastable on the surface. A rearranged structure has an adsorption energy of -4.96 eV in r²SCAN+rVV10.", "r²SCAN+rVV10": -3.979, "rev-vdW-DF2": -3.942, "PBEsol": -4.358, "HSE06+D3(BJ)": -4.118}, {"member": "C", "note": "Its own record lists a doubt, and the adatom is only metastable on the surface. A rearranged structure has an adsorption energy of -4.41 eV in r²SCAN+rVV10.", "r²SCAN+rVV10": -3.262, "rev-vdW-DF2": -3.612, "PBEsol": -4.087, "HSE06+D3(BJ)": -3.269}, {"member": "O", "r²SCAN+rVV10": -2.863, "rev-vdW-DF2": -3.218, "PBEsol": -3.566, "HSE06+D3(BJ)": -2.631}, {"member": "F", "note": "Its own record lists a doubt.", "r²SCAN+rVV10": -2.05, "rev-vdW-DF2": -2.412, "PBEsol": -2.562, "HSE06+D3(BJ)": -1.816}, {"member": "Na", "note": "Its own record lists a doubt.", "r²SCAN+rVV10": -1.778, "rev-vdW-DF2": -1.635, "PBEsol": -1.658, "HSE06+D3(BJ)": -1.721}, {"member": "Mg", "note": "Its own record lists a doubt.", "r²SCAN+rVV10": -0.989, "rev-vdW-DF2": -0.807, "PBEsol": -0.959, "HSE06+D3(BJ)": -0.906}, {"member": "Al", "note": "Its own record lists a doubt.", "r²SCAN+rVV10": -2.016, "rev-vdW-DF2": -2.038, "PBEsol": -2.25, "HSE06+D3(BJ)": -1.943}, {"member": "Si", "note": "Its own record lists a doubt, and the adatom is only metastable on the surface. A rearranged structure has an adsorption energy of -4.45 eV in r²SCAN+rVV10.", "r²SCAN+rVV10": -2.697, "rev-vdW-DF2": -2.821, "PBEsol": -3.244, "HSE06+D3(BJ)": -2.943}, {"member": "P", "note": "Its own record lists a doubt, and the adatom is only metastable on the surface.", "r²SCAN+rVV10": -1.841, "rev-vdW-DF2": -2.057, "PBEsol": -2.33, "HSE06+D3(BJ)": -2.034}, {"member": "S", "r²SCAN+rVV10": -2.076, "rev-vdW-DF2": -2.188, "PBEsol": -2.404, "HSE06+D3(BJ)": -2.102}, {"member": "Cl", "note": "Its own record lists a doubt.", "r²SCAN+rVV10": -1.285, "rev-vdW-DF2": -1.449, "PBEsol": -1.556, "HSE06+D3(BJ)": -1.242}, {"member": "Ti", "note": "Its own record lists a doubt, and the adatom is only metastable on the surface. A rearranged structure has an adsorption energy of -5.61 eV in r²SCAN+rVV10.", "r²SCAN+rVV10": -3.414, "rev-vdW-DF2": -3.865, "PBEsol": -4.073, "HSE06+D3(BJ)": -3.427}, {"member": "V", "note": "Its own record lists a doubt, and the adatom is only metastable on the surface. A rearranged structure has an adsorption energy of -4.31 eV in r²SCAN+rVV10.", "r²SCAN+rVV10": -3.255, "rev-vdW-DF2": -3.669, "PBEsol": -3.97, "HSE06+D3(BJ)": -2.981}, {"member": "Cr", "note": "Its own record lists a doubt.", "r²SCAN+rVV10": -1.681, "HSE06+D3(BJ)": -1.572}, {"member": "Mn", "note": "Its own record lists a doubt, and the adatom is only metastable on the surface. A rearranged structure has an adsorption energy of -2.58 eV in r²SCAN+rVV10.", "r²SCAN+rVV10": -2.073, "rev-vdW-DF2": -2.15, "PBEsol": -2.664, "HSE06+D3(BJ)": -1.949}, {"member": "Fe", "note": "Its own record lists a doubt.", "r²SCAN+rVV10": -2.176, "rev-vdW-DF2": -2.336, "PBEsol": -2.828, "HSE06+D3(BJ)": -1.58}, {"member": "Co", "note": "Its own record lists a doubt, and the adatom is only metastable on the surface. A rearranged structure has an adsorption energy of -2.95 eV in r²SCAN+rVV10.", "r²SCAN+rVV10": -2.542, "rev-vdW-DF2": -2.775, "PBEsol": -3.423, "HSE06+D3(BJ)": -1.824}, {"member": "Ni", "note": "Its own record lists a doubt.", "r²SCAN+rVV10": -2.711, "rev-vdW-DF2": -2.95, "PBEsol": -3.568, "HSE06+D3(BJ)": -1.62}, {"member": "Cu", "note": "Its own record lists a doubt.", "r²SCAN+rVV10": -2.131, "rev-vdW-DF2": -1.82, "PBEsol": -2.16, "HSE06+D3(BJ)": -1.757}, {"member": "Zn", "note": "Its own record lists a doubt.", "r²SCAN+rVV10": -0.335, "rev-vdW-DF2": -0.19, "PBEsol": -0.367, "HSE06+D3(BJ)": -0.334}, {"member": "Ga", "note": "Its own record lists a doubt.", "r²SCAN+rVV10": -1.84, "rev-vdW-DF2": -1.865, "PBEsol": -2.029, "HSE06+D3(BJ)": -1.791}, {"member": "Ge", "note": "Its own record lists a doubt.", "r²SCAN+rVV10": -2.315, "rev-vdW-DF2": -2.417, "PBEsol": -2.658, "HSE06+D3(BJ)": -2.503}, {"member": "Y", "note": "Its own record lists a doubt, and the adatom is only metastable on the surface. A rearranged structure has an adsorption energy of -6.07 eV in r²SCAN+rVV10.", "r²SCAN+rVV10": -4.589, "rev-vdW-DF2": -4.441, "PBEsol": -4.741, "HSE06+D3(BJ)": -4.923}, {"member": "Zr", "note": "Its own record lists a doubt, and the adatom is only metastable on the surface. A rearranged structure has an adsorption energy of -7.24 eV in r²SCAN+rVV10.", "r²SCAN+rVV10": -5.262, "rev-vdW-DF2": -5.693, "PBEsol": -6.053, "HSE06+D3(BJ)": -5.786}, {"member": "Nb", "note": "Its own record lists a doubt, and the adatom is only metastable on the surface. A rearranged structure has an adsorption energy of -6.00 eV in r²SCAN+rVV10.", "r²SCAN+rVV10": -4.237, "rev-vdW-DF2": -4.887, "PBEsol": -5.173, "HSE06+D3(BJ)": -4.435}, {"member": "Mo", "note": "Its own record lists a doubt, and the adatom is only metastable on the surface. A rearranged structure has an adsorption energy of -4.43 eV in r²SCAN+rVV10.", "r²SCAN+rVV10": -2.534, "rev-vdW-DF2": -3.278, "PBEsol": -3.567, "HSE06+D3(BJ)": -2.587}, {"member": "Ru", "note": "Its own record lists a doubt.", "r²SCAN+rVV10": -3.028, "rev-vdW-DF2": -3.5, "PBEsol": -3.969, "HSE06+D3(BJ)": -2.718}, {"member": "Rh", "note": "Its own record lists a doubt.", "r²SCAN+rVV10": -3.007, "rev-vdW-DF2": -3.445, "PBEsol": -3.863, "HSE06+D3(BJ)": -2.517}, {"member": "Pd", "r²SCAN+rVV10": -2.713, "rev-vdW-DF2": -2.457, "PBEsol": -2.842, "HSE06+D3(BJ)": -2.311}, {"member": "In", "note": "Its own record lists a doubt.", "r²SCAN+rVV10": -1.818, "rev-vdW-DF2": -1.817, "PBEsol": -1.892, "HSE06+D3(BJ)": -1.824}, {"member": "Sn", "note": "Its own record lists a doubt.", "r²SCAN+rVV10": -1.658, "rev-vdW-DF2": -1.839, "PBEsol": -1.983, "HSE06+D3(BJ)": -1.635}, {"member": "Sb", "note": "Its own record lists a doubt.", "r²SCAN+rVV10": -1.068, "rev-vdW-DF2": -1.346, "PBEsol": -1.512, "HSE06+D3(BJ)": -1.4}, {"member": "Hf", "note": "Its own record lists a doubt, and the adatom is only metastable on the surface. A rearranged structure has an adsorption energy of -7.87 eV in r²SCAN+rVV10.", "r²SCAN+rVV10": -5.813, "rev-vdW-DF2": -5.665, "PBEsol": -6.144, "HSE06+D3(BJ)": -5.938}, {"member": "Re", "note": "Its own record lists a doubt, and the adatom is only metastable on the surface. A rearranged structure has an adsorption energy of -5.13 eV in r²SCAN+rVV10.", "r²SCAN+rVV10": -3.238, "rev-vdW-DF2": -3.612, "PBEsol": -4.221, "HSE06+D3(BJ)": -2.822}, {"member": "Os", "note": "Its own record lists a doubt, and the adatom is only metastable on the surface. A rearranged structure has an adsorption energy of -5.38 eV in r²SCAN+rVV10.", "r²SCAN+rVV10": -3.363, "rev-vdW-DF2": -3.768, "PBEsol": -4.305, "HSE06+D3(BJ)": -3.023}, {"member": "Ir", "note": "Its own record lists a doubt, and the adatom is only metastable on the surface. A rearranged structure has an adsorption energy of -4.47 eV in r²SCAN+rVV10.", "r²SCAN+rVV10": -3.834, "rev-vdW-DF2": -3.939, "PBEsol": -4.762, "HSE06+D3(BJ)": -3.443}, {"member": "Pt", "r²SCAN+rVV10": -3.126, "rev-vdW-DF2": -3.216, "PBEsol": -3.668, "HSE06+D3(BJ)": -2.91}, {"member": "Au", "note": "Its own record lists a doubt.", "r²SCAN+rVV10": -1.552, "rev-vdW-DF2": -1.469, "PBEsol": -1.696, "HSE06+D3(BJ)": -1.388}, {"member": "Pb", "note": "Its own record lists a doubt.", "r²SCAN+rVV10": -1.559, "rev-vdW-DF2": -1.783, "PBEsol": -1.87, "HSE06+D3(BJ)": -1.628}, {"member": "Bi", "note": "Its own record lists a doubt.", "r²SCAN+rVV10": -0.622, "rev-vdW-DF2": -0.85, "PBEsol": -0.874, "HSE06+D3(BJ)": -0.847}]}]}